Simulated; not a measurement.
{"formula": "ScVO4", "space_group": "I4_1/a", "property": "Seebeck coefficient against doping and temperature", "of": {"carriers": "holes"}, "method": {"name": "Boltzmann equation at a constant relaxation time, on HSE06's bands with spin–orbit coupling, as our own script fitted them to its levels and r²SCAN's", "program": "The DFT code and BoltzTraP2 26.3.1"}, "notes": ["BoltzTraP2 interpolated the bands from 169 k-points that symmetry leaves distinct, and misses further points near the edges by about 1 meV.", "Each mass is that of one parabolic band with as many holes and the same conductivity or Seebeck coefficient.", "The values without an axis are for grains of all orientations side by side.", "While one sign of carrier conducts, the coefficient depends on how the relaxation time changes with energy, and not on its length. The second set of values has scattering in proportion to the density of states, which in doped crystals missed measurements by more, nearly always falling short, and sometimes had the wrong sign.", "Doping only moves the Fermi level in the static crystal's bands, which is crude at 10²¹ per cm³. Phonon drag and polarons are left out, and whether the crystal can be so doped or so heated isn't calculated.", "The remaining notes are on the crystal's structure and ground state.", "In our tests on thirteen oxides of pentavalent V, the gap in r²SCAN was from 13% narrower than the measured one to 30% wider, and more often wider."], "caution": "Some of these results are doubtful; see the notes after them.", "structure": {"origin_choice": 2, "cell": {"a": 4.851, "c": 10.621}, "sites": [["Sc", "4a", 0, 0.25, 0.125], ["V", "4b", 0, 0.25, 0.625], ["O", "16f", 0.1617, 0.0111, 0.2928]], "relaxed_in": "r²SCAN", "starting_structure": "a calculated one from the Open Quantum Materials Database"}, "values": {"net_doping_per_cm3": [1e+18, 1e+19, 1e+20, 1e+21], "seebeck_coefficient_microvolt_per_K": {"300 K": [738, 540, 343, 158], "600 K": [816, 617, 419, 224], "900 K": [851, 653, 455, 257]}, "seebeck_coefficient_with_scattering_by_density_of_states_microvolt_per_K": {"300 K": [682, 485, 291, 125], "600 K": [779, 581, 383, 194], "900 K": [820, 622, 424, 228]}, "seebeck_coefficient_by_axis_microvolt_per_K": {"a": {"300 K": [736, 538, 341, 155], "600 K": [812, 614, 416, 221], "900 K": [847, 649, 451, 253]}, "c": {"300 K": [804, 607, 412, 237], "600 K": [880, 682, 483, 282], "900 K": [904, 706, 508, 307]}}, "conductivity_over_relaxation_time_1e18_per_ohm_m_s": {"300 K": [0.01, 0.1, 0.99, 9.3], "600 K": [0.0086, 0.086, 0.85, 8.2], "900 K": [0.0074, 0.074, 0.74, 7.2]}, "conductivity_over_relaxation_time_by_axis_1e18_per_ohm_m_s": {"a": {"300 K": [0.015, 0.15, 1.4, 13], "600 K": [0.012, 0.12, 1.2, 12], "900 K": [0.01, 0.1, 1.0, 10]}, "c": {"300 K": [0.00087, 0.0087, 0.088, 1.0], "600 K": [0.0013, 0.013, 0.13, 1.4], "900 K": [0.0015, 0.015, 0.15, 1.6]}}, "fermi_level_below_the_valence_band_top_eV": {"300 K": [-0.16, -0.1, -0.04, 0.04], "600 K": [-0.37, -0.25, -0.13, 0.0], "900 K": [-0.61, -0.43, -0.25, -0.06]}, "conductivity_mass_in_electron_masses": {"300 K": [2.8, 2.8, 2.8, 3.0], "600 K": [3.3, 3.3, 3.3, 3.4], "900 K": [3.8, 3.8, 3.8, 3.9]}, "seebeck_mass_in_electron_masses": {"300 K": [6.6, 6.6, 6.7, 6.6], "600 K": [6.1, 6.1, 6.0, 5.9], "900 K": [5.3, 5.3, 5.3, 5.2]}, "highest_power_factor_over_relaxation_time_1e10_W_per_m_K2_s": {"300 K": 23, "600 K": 41, "900 K": 47}, "doping_at_that_power_factor_per_cm3": {"300 K": 1e+21, "600 K": 1e+21, "900 K": 1e+21}, "seebeck_coefficient_at_that_power_factor_microvolt_per_K": {"300 K": 158, "600 K": 224, "900 K": 257}, "gap_of_these_bands_eV": 3.98}, "ground_state": {"method": "r²SCAN", "program": "dft", "energy_above_hull_meV_per_atom": 24, "magnetic_order": "none"}, "notes_on_the_results": {"notes": ["The bands are r²SCAN's, corrected by a fit to HSE06's own levels at 46 k-points. Near the edges the fit misses a point that is left out of it by about 2 meV, on average.", "The bands have a gap of 3.98 eV, against a gap of 2.77 eV in r²SCAN with spin–orbit coupling.", "Within 0.3 eV of their top, the valence bands have maxima at Γ (one valley, shared by 2 bands).", "The highest power factor is sought among the dopings of 10¹⁷ to 10²¹ per cm³ that give the coefficient the carriers' own sign, and leave the Fermi level within 0.5 eV of the gap. At 300, 600 and 900 K it is still rising at one of those limits.", "The remaining notes are on the crystal's structure and ground state.", "The crystal lies 24 meV per atom above another structure of this formula, a measured one (COD 4501809) in space group I4_1/amd."], "on_the_method": {"known_error": "In our only tests with gaps over 1 eV in r²SCAN, on three oxides and TiCoSb, whose gaps reach 2.2 eV, it fell short of all 14 measured coefficients, typically by a third."}}, "run_times": {"this_property": ["r²SCAN+SOC single point with band energies, 4 runs (12 atoms, 75 k-points): from 6 s (bands at 8 k-points) to 20 s (bands at 121 k-points) on 16 vCPUs (AMD EPYC), summing to 45 s.", "Gaussian-process model of a hybrid's correction to the bands, 3 runs: 1 to 2 s each on 4 vCPUs (AMD EPYC), summing to 4 s.", "HSE06+SOC single point with band energies, 2 runs (12 atoms, 32 k-points, light settings): 62 s (bands at 17 k-points) and 84 s (bands at 21 k-points) on 16 vCPUs (AMD EPYC).", "BoltzTraP2, band interpolation and Boltzmann transport (12 atoms, 11 bands, 169 irreducible k-points): 7 s on 4 vCPUs (AMD EPYC).", "BoltzTraP2, band interpolation and search for valleys (12 atoms, 11 bands, 169 irreducible k-points): 2 s on 4 vCPUs (AMD EPYC).", "Together these used 52 vCPU-minutes."]}}